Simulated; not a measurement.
{"formula": "AcPaS4", "space_group": "P4/mmm", "property": "electric field gradients and quadrupole couplings", "method": {"name": "r²SCAN+rVV10", "program": "dft", "known_error": "In our tests on 74 crystals, 83 quadrupole couplings of various elements lay typically 10% from the measured ones, and within 25% four times in five, though small ones can be far off."}, "notes": ["The gradients are for atoms at rest. Vzz is the tensor's principal value of largest size. A coupling is the size of eQVzz/h, for the isotope's tabulated quadrupole moment Q (Stone, IAEA, INDC(NDS)-0833, 2021).", "Spin–orbit coupling is left out, which can move the gradients at and beside Pa. In our tests it moved some heavy elements' by next to nothing, and Bi's in Bi₂Se₃ by over half.", "We haven't compared a gradient at Ac with measurement, so the known error doesn't cover it.", "The remaining notes are on the crystal's structure and ground state.", "Few compounds of Pa have been made, so a missing competing phase is likelier than usual.", "With spin–orbit coupling a gap in r²SCAN+rVV10 is usually too narrow, so it needn't be nearer the real one than the gap without."], "caution": "The crystal's structure or ground state is in some doubt; see the notes after the results.", "values": {"sites": {"Ac": {"Vzz_1e21_V_per_m2": -10.3, "asymmetry": 0.0}, "Pa": {"Vzz_1e21_V_per_m2": null}, "S": {"Vzz_1e21_V_per_m2": -4.2, "asymmetry": 0.58, "Vzz_axis": "at right angles to c", "isotope": "33S", "quadrupole_coupling_size_MHz": 7.04, "highest_NQR_line_MHz": 3.71}}}, "structure": {"cell": {"a": 4.68, "c": 6.83}, "sites": [["Ac", "1a", 0, 0, 0], ["Pa", "1d", 0.5, 0.5, 0.5], ["S", "4i", 0, 0.5, 0.2748]], "relaxed_in": "r²SCAN+rVV10", "starting_structure": "a calculated one from the Alexandria database"}, "ground_state": {"method": "r²SCAN+rVV10", "program": "dft", "energy_above_hull_meV_per_atom": 24, "magnetic_order": "none"}, "notes_on_the_results": {"notes": ["In 10²¹ V/m², Vzz comes out as +10.5 (asymmetry 0.00) at Pa. That isn't given as a value, since the f shell may be partly filled, and this calculation can't be relied on for which of its orbitals are filled.", "By Löwdin's projections, S's p orbital along the axis of Vzz holds 1.57 electrons, and the two across it 1.47 each on average. These counts move charge from anions to cations, so they compare only between sites with like neighbours, and to about 0.03 electron. In our tests an imbalance of under 0.2 electron followed the gradient poorly.", "The remaining notes are on the crystal's structure and ground state.", "At its size, the gap in r²SCAN+rVV10 is typically 20 to 40% too narrow, by our tests, and can be under half the real one."]}, "run_times": {"this_property": ["r²SCAN+rVV10 single point with electric field gradients (6 atoms, 256 k-points): 31 s on 4 vCPUs (Intel Xeon).", "r²SCAN+rVV10 single point (6 atoms, 256 k-points): 33 s on 4 vCPUs (Intel Xeon).", "Together these used 4.3 vCPU-minutes."]}}